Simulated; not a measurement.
{"formula": "Sr5Sn2P6", "space_group": "Pbam", "property": "Raman spectrum", "method": {"name": "harmonic modes at Γ, from force constants by displacements in r²SCAN+rVV10, and Born charges and Raman tensors by perturbation theory in r²SCAN, with Placzek's formula for a powder's areas at 532 nm and 300 K, off resonance", "program": "The DFT code, with our own scripts for the modes, their symmetries and their areas", "known_error": "In our tests on 40 insulators, half of 110 measured Raman lines were met within 1.4%, and nine in ten within 7%."}, "notes": ["Strongest means of largest area. Widths aren't calculated, and a narrow line may stand taller.", "Only a few kinds of bond are examined in naming a mode's motion, so it may also stretch others.", "The values leave out spin–orbit coupling."], "caution": "Some of these results are doubtful; see the notes after them.", "values": {"lines_allowed_by_symmetry": 36, "strongest_line_cm-1": null, "strongest_line_percent_of_area": null, "strongest_line_efficiency_1e-9_per_cm_per_sr": null, "total_efficiency_1e-9_per_cm_per_sr": null, "lines": [{"frequency_cm-1": 47, "symmetry": "B3g", "area_percent_of_strongest": null, "kinetic_energy_and_motion": "Sr 52%, Sn 32%, P 16%"}, {"frequency_cm-1": 55, "symmetry": "B2g", "area_percent_of_strongest": null, "kinetic_energy_and_motion": "Sr 52%, Sn 33%, P 15%"}, {"frequency_cm-1": 70, "symmetry": "Ag", "area_percent_of_strongest": null, "kinetic_energy_and_motion": "Sr 43%, Sn 36%, P 21%"}, {"frequency_cm-1": 72, "symmetry": "B2g", "area_percent_of_strongest": null, "kinetic_energy_and_motion": "Sr 93%"}, {"frequency_cm-1": 76, "symmetry": "B3g", "area_percent_of_strongest": null, "kinetic_energy_and_motion": "Sr 89%"}, {"frequency_cm-1": 77, "symmetry": "Ag", "area_percent_of_strongest": null, "kinetic_energy_and_motion": "Sn 45%, Sr 36%, P 19%"}, {"frequency_cm-1": 79, "symmetry": "B1g", "area_percent_of_strongest": null, "kinetic_energy_and_motion": "Sr 47%, Sn 42%"}, {"frequency_cm-1": 81, "symmetry": "Ag", "area_percent_of_strongest": null, "kinetic_energy_and_motion": "Sr 83%"}, {"frequency_cm-1": 89, "symmetry": "B2g", "area_percent_of_strongest": null, "kinetic_energy_and_motion": "Sn 45%, Sr 40%"}, {"frequency_cm-1": 92, "symmetry": "B1g", "area_percent_of_strongest": null, "kinetic_energy_and_motion": "Sn 52%, Sr 26%, P 22%"}, {"frequency_cm-1": 94, "symmetry": "B3g", "area_percent_of_strongest": null, "kinetic_energy_and_motion": "Sr 47%, Sn 41%"}, {"frequency_cm-1": 102, "symmetry": "B1g", "area_percent_of_strongest": null, "kinetic_energy_and_motion": "Sr 67%, Sn 23%"}, {"frequency_cm-1": 114, "symmetry": "Ag", "area_percent_of_strongest": null, "kinetic_energy_and_motion": "Sr 57%, Sn 31%"}, {"frequency_cm-1": 115, "symmetry": "B1g", "area_percent_of_strongest": null, "kinetic_energy_and_motion": "Sr 59%, P 22%, Sn 19%"}, {"frequency_cm-1": 118, "symmetry": "B1g", "area_percent_of_strongest": null, "kinetic_energy_and_motion": "Sr 81%, Sn 16%"}, {"frequency_cm-1": 125, "symmetry": "Ag", "area_percent_of_strongest": null, "kinetic_energy_and_motion": "Sr 72%, Sn 24%"}, {"frequency_cm-1": 147, "symmetry": "B1g", "area_percent_of_strongest": null, "kinetic_energy_and_motion": "Sr 88%"}, {"frequency_cm-1": 151, "symmetry": "Ag", "area_percent_of_strongest": null, "kinetic_energy_and_motion": "Sr 78%"}, {"frequency_cm-1": 187, "symmetry": "B3g", "area_percent_of_strongest": null, "kinetic_energy_and_motion": "P 99%"}, {"frequency_cm-1": 190, "symmetry": "B2g", "area_percent_of_strongest": null, "kinetic_energy_and_motion": "P 95%"}, {"frequency_cm-1": 192, "symmetry": "Ag", "area_percent_of_strongest": null, "kinetic_energy_and_motion": "P 83%"}, {"frequency_cm-1": 198, "symmetry": "B1g", "area_percent_of_strongest": null, "kinetic_energy_and_motion": "P 87%"}, {"frequency_cm-1": 203, "symmetry": "B2g", "area_percent_of_strongest": null, "kinetic_energy_and_motion": "P 89%"}, {"frequency_cm-1": 206, "symmetry": "B3g", "area_percent_of_strongest": null, "kinetic_energy_and_motion": "P 88%"}, {"frequency_cm-1": 210, "symmetry": "Ag", "area_percent_of_strongest": null, "kinetic_energy_and_motion": "P 88%"}, {"frequency_cm-1": 224, "symmetry": "B1g", "area_percent_of_strongest": null, "kinetic_energy_and_motion": "P 90%"}, {"frequency_cm-1": 241, "symmetry": "Ag", "area_percent_of_strongest": null, "kinetic_energy_and_motion": "P 90%"}, {"frequency_cm-1": 247, "symmetry": "B1g", "area_percent_of_strongest": null, "kinetic_energy_and_motion": "P 91%"}, {"frequency_cm-1": 251, "symmetry": "B3g", "area_percent_of_strongest": null, "kinetic_energy_and_motion": "P 81%, Sn 19%; stretches Sn–P"}, {"frequency_cm-1": 252, "symmetry": "B2g", "area_percent_of_strongest": null, "kinetic_energy_and_motion": "P 81%, Sn 19%; stretches Sn–P"}, {"frequency_cm-1": 289, "symmetry": "Ag", "area_percent_of_strongest": null, "kinetic_energy_and_motion": "P 82%, Sn 17%; stretches Sn–P"}, {"frequency_cm-1": 295, "symmetry": "B1g", "area_percent_of_strongest": null, "kinetic_energy_and_motion": "P 85%; stretches Sn–P"}, {"frequency_cm-1": 306, "symmetry": "Ag", "area_percent_of_strongest": null, "kinetic_energy_and_motion": "P 91%; stretches Sn–P"}, {"frequency_cm-1": 315, "symmetry": "B1g", "area_percent_of_strongest": null, "kinetic_energy_and_motion": "P 87%; stretches Sn–P"}, {"frequency_cm-1": 322, "symmetry": "Ag", "area_percent_of_strongest": null, "kinetic_energy_and_motion": "P 87%; stretches Sn–P"}, {"frequency_cm-1": 332, "symmetry": "B1g", "area_percent_of_strongest": null, "kinetic_energy_and_motion": "P 85%; stretches Sn–P"}], "optical_modes_by_where_symmetry_allows_them": {"Raman": "12Ag + 12B1g + 6B2g + 6B3g", "infrared": "6B1u + 13B2u + 13B3u", "neither Raman nor infrared": "7Au"}, "mean_electronic_permittivity": 8.57}, "structure": {"cell": {"a": 12.171, "b": 13.851, "c": 4.128}, "sites": [["Sr", "2a", 0, 0, 0], ["Sr", "4g", 0.119, 0.2399, 0], ["Sr", "4g", 0.1266, 0.5698, 0], ["Sn", "4h", 0.2158, 0.8963, 0.5], ["P", "4g", 0.1349, 0.8069, 0], ["P", "4h", 0.0789, 0.3953, 0.5], ["P", "4h", 0.1711, 0.0748, 0.5]], "relaxed_in": "r²SCAN+rVV10", "starting_structure": "a calculated one from the Materials Project"}, "ground_state": {"method": "r²SCAN+rVV10", "program": "dft", "energy_above_hull_meV_per_atom": 0, "magnetic_order": "none"}, "notes_on_the_results": {"notes": ["In r²SCAN+rVV10 the least direct gap is only 0.68 eV, under our limit of 0.7 eV, below which a response of third order depends strongly on the gap, and may not be converged. So the lines' areas are unsettled, and nothing that rests on them counts as a value.", "Its lines under 50 cm⁻¹ aren't counted among the strongest, in the shares or in the efficiencies. They lie close to the laser's own line, and their areas go nearly as the inverse square of an unsure frequency. As calculated, and in percent of the strongest line above 50 cm⁻¹, the area is 8 at 47 cm⁻¹.", "By the unsettled areas, the line of largest area above 50 cm⁻¹, at 322 cm⁻¹ and of symmetry Ag, has an efficiency of 7759 × 10⁻⁹ per cm and steradian, and 33% of the area of all the lines above 50 cm⁻¹. Together, they have 23256 × 10⁻⁹ per cm and steradian.", "In the vibration at 322 cm⁻¹, with the largest move of an atom taken as 0.1 Å, the first-order changes of length include 0.00 to +0.12 Å for Sn–P (2.50 to 2.60 Å long, and changing most at 2.50) and −0.08 to +0.03 Å for Sr–P (3.02 to 3.29 Å long, and changing most at 3.28).", "For the three strongest lines above 50 cm⁻¹ by the unsettled areas, the sites with at least 15% of the kinetic energy are: P2 (82%) in the Ag line at 322 cm⁻¹; Sr3 (52%) and Sn (31%) in the Ag line at 114 cm⁻¹; P3 (80%) in the Ag line at 306 cm⁻¹. An element's sites are numbered in the structure's order.", "With a least direct gap of only 0.68 eV in r²SCAN+rVV10, the Raman strengths are rough, and in our test a gap of 1.2 eV gave ZnO the wrong strongest line. They grow fast as a gap narrows, so any error in the gap shows in them, and a laser of 2.33 eV that is near the real gap, or above it, gives other strengths, by resonance.", "A separate calculation of its harmonic spectrum, by frozen waves, found no imaginary mode at its own wavevectors.", "The remaining notes are on the crystal's structure and ground state.", "At its size, the gap in r²SCAN+rVV10 is typically 20 to 40% too narrow, by our tests, and can be under half the real one."]}, "run_times": {"this_property": ["r²SCAN+rVV10 finite-difference Γ-point phonons with their ground state (26 atoms, 81 k-points): 22 s on one H100 GPU.", "r²SCAN DFPT permittivity and Born charges with their ground state (26 atoms, 81 k-points, 162-point k-mesh for the density and further k-points of its own for the field's response): 4.5 min on 16 vCPUs (AMD EPYC).", "r²SCAN DFPT Raman tensors and χ⁽²⁾ with their ground state (26 atoms, 24 k-points, 156-point k-mesh for the density and further k-points of its own for the field's response): 53 min on 16 vCPUs (Intel Xeon).", "Together these used 15 vCPU-hours and 22 s of an H100."]}}